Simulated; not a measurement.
{"formula": "Y8Ru3Au2", "space_group": "Cmmm", "property": "relaxed structure and formation energy", "method": {"name": "r²SCAN", "program": "our DFT code", "known_error": "On alloys and other crystals with few anions or none in our tests, it missed measured formation enthalpies by 0.05 eV per atom and volumes by 1.5% on average. Its competing phases and elements may have used any of our builds. Put on one zero, their energies agreed within 0.13 meV per atom in nine of ten, but about one magnetic run in fifty ended in another state."}, "notes": ["A learned potential took the relaxation's first steps, and DFT finished it. No distortion of lower symmetry was looked for, except any that an order of spins or orbitals brings, so the crystal may be unstable against one.", "The values with spin–orbit coupling rest on a further run, with no atom moved. All the others leave it out. In our tests on six compounds, our DFT code and VASP differed by 0.01 eV per atom on average in the coupling's effect on the formation energy.", "The hull is built from a list of measured and predicted phases of these elements, in the same method. Most of those were relaxed by a learned potential and then loosely by DFT, which in a few left the potential's cell as it was.", "In our tests the cohesive energies of 22 transition metals missed by 0.4 eV per atom on average, and a compound carries its elements' errors in proportion.", "The states at the Fermi level are averaged over about 0.1 eV.", "A label such as Y1 counts that element's sites, in the structure's order.", "The formation energy is relative to hcp Y (ferromagnetic in r²SCAN, unlike the real metal; the moments lower that metal by about 40 meV per Y atom), hcp Ru and fcc Au.", "Our list of phases has no other structure of this formula, so none was compared."], "values": {"formation_energy_eV_per_atom": -0.461, "energy_above_hull_meV_per_atom": 66, "cohesive_energy_eV_per_atom": 4.98, "band_gap_eV": 0.0, "states_at_fermi_level_per_eV_per_atom": 0.68, "unenhanced_sommerfeld_coefficient_mJ_per_K2_per_mol_of_atoms": 1.61, "density_g_per_cm3": 7.09, "volume_Å3_per_atom": 25.39, "magnetic_order": "none", "formation_energy_with_spin_orbit_eV_per_atom": -0.48, "band_gap_with_spin_orbit_eV": 0.0, "states_at_fermi_level_with_spin_orbit_per_eV_per_atom": 0.64, "dimensions_of_bonding": 3, "is_polar": false, "nearest_neighbours_Å": {"Y–Ru": 2.92, "Y–Au": 3.04}, "neighbours": {"Y1": "2 Ru at 2.93 Å, 2 Au at 3.06 Å and 6 Y (1 at 3.22, 4 at 3.46 and 1 at 3.68 Å)", "Y2": "4 Ru at 2.94 Å, 2 Au at 3.04 Å and 6 Y (1 at 3.29, 4 at 3.44 and 1 at 3.68 Å)", "Y3": "3 Ru (1 at 2.92 and 2 at 2.93 Å), 2 Au at 3.05 and 3.07 Å and 6 Y at 3.25 to 3.69 Å", "Ru1": "8 Y (4 at 2.92 and 4 at 2.94 Å), 4 Ru at 3.44 Å and 2 Au at 3.47 Å", "Ru2": "8 Y (6 at 2.93 and 2 at 2.94 Å) [cube]", "Au": "8 Y at 3.04 to 3.07 Å and 1 Ru at 3.47 Å"}, "lowest_mixture_of_other_formulas": [{"formula": "Y5Ru2", "space_group": "C2/c", "share_of_atoms": 0.538, "formation_energy_eV_per_atom": -0.323, "structure_is_from": "the Materials Project"}, {"formula": "Y2RuAu", "space_group": "P4/mmm", "share_of_atoms": 0.308, "formation_energy_eV_per_atom": -0.671, "structure_is_from": "Alexandria"}, {"formula": "YAu", "space_group": "Cmcm", "share_of_atoms": 0.154, "formation_energy_eV_per_atom": -0.957, "structure_is_from": "the Materials Project"}], "energy_above_that_mixture_meV_per_atom": 66}, "structure": {"cell": {"a": 9.764, "b": 13.879, "c": 4.871}, "sites": [["Y", "4i", 0, 0.1161, 0], ["Y", "4i", 0, 0.3814, 0], ["Y", "8q", 0.2483, 0.383, 0.5], ["Ru", "2c", 0.5, 0, 0.5], ["Ru", "4g", 0.2508, 0, 0], ["Au", "4j", 0, 0.2498, 0.5]], "relaxed_in": "r²SCAN", "before_relaxation": {"source": "a calculated one from the Alexandria database", "space_group": "Cmmm", "cell": {"a": 9.782, "b": 14.002, "c": 4.887}, "sites": [["Y", "4i", 0, 0.116, 0], ["Y", "4i", 0, 0.3812, 0], ["Y", "8q", 0.2482, 0.3832, 0.5], ["Ru", "2c", 0.5, 0, 0.5], ["Ru", "4g", 0.2504, 0, 0], ["Au", "4j", 0, 0.2484, 0.5]]}}, "notes_on_the_results": {"notes": ["No lower state came from starting with parallel spins."]}, "run_times": {"relaxation_and_ground_state": ["The learned potential PET-MAD, first guess at the structure, which DFT may not use (13 atoms): 14 s on 4 vCPUs (AMD EPYC).", "Our DFT code, r²SCAN single point, 2 runs (13 atoms): 10 s (120 k-points, light settings) and 16 s (32 k-points, spin-polarised) on 4 vCPUs (AMD EPYC).", "Our DFT code, r²SCAN single point, 3 runs (13 atoms): from 6 s (120 k-points, spin-polarised, light settings) to 7 s (250 k-points) on 16 vCPUs (AMD EPYC), summing to 19 s.", "Our DFT code, r²SCAN relaxation, 2 runs (13 atoms): 18 s (250 k-points, 3 steps) and 28 s (120 k-points, 5 steps) on 16 vCPUs (Intel Xeon).", "Our DFT code, r²SCAN single point with band energies (13 atoms, 128 k-points, bands at 124 k-points): 15 s on 16 vCPUs (AMD EPYC).", "Our DFT code, r²SCAN single point with density of states (13 atoms, 54 k-points, 432-point k-mesh for the density of states): 14 s on 16 vCPUs (Intel Xeon).", "Our DFT code, r²SCAN+SOC single point with density of states (13 atoms, 54 k-points, 432-point k-mesh for the density of states): 30 s on 16 vCPUs (AMD EPYC).", "Together these used 36 vCPU-minutes."]}}